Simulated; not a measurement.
{"material": "amorphous SiO₂/largely crystalline HfO₂ with an oxide layer of 75% Ga and 25% Nb", "family": "dipole layers between amorphous silica and largely crystalline hafnia", "design": {"dopant": "Nb", "codopant": "Ga", "share": 75}, "added_cations_1e14_per_cm2": {"Ga": 5.44, "Nb": 1.81}, "method": "Learned potentials made this structure. NEP89 quenched the two films, and PET-MAD relaxed them, and then, with every mass set to 25 u, melted the middle of the stack at 5000 K, held it at 3200 K for 4.5 ps, cooled it to 1400 K in 9 ps and then to 100 K, and relaxed it. r²SCAN at 500 eV (PAW, Γ point, dipole correction) then relaxed it for up to 12 steps, towards 0.12 eV/Å. Atoms tagged 0 stayed where the potentials put them, and those tagged 2 moved as one body. The undoped stacks' and crystalline oxides' values were calculated beforehand in the DFT code, with the same PAW files. A threshold shift is the vacuum step of a blank, which is the same stack with a layer of HfO₂, less this stack's.", "check_against_measurements": "This method missed its check: for six elements, differences between mean shifts were 0.32 V off, where 0.25 was allowed and predicting no change gives 0.44. That supports a large change's direction, and not its size. The other quantities are unchecked. No measured shift was compared for Ga. No measured shift was compared for Nb.", "limits": "There is no silicon channel, gate metal or fixed charge, and the layer was put at the interface by hand. The potentials have no explicit long-range electrostatics. PET-MAD's energies favour large dipoles more than r²SCAN's do, so it probably exaggerates differences between layers. The slab's free faces can set its gap. The melt's height is fixed by an assumed volume for each oxide, which the added thickness mostly repeats.", "note": "This is one small glass. Its step scatters from glass to glass by 0.6 to 1.2 V, depending on the layer, so only the mean of many is a prediction. A state's shares are as the DFT code divides it among the atoms, and another division would give other shares.", "zero_of_the_shifts": "The blank only adds HfO₂ to HfO₂, which should shift nothing, yet its vacuum step lies 0.26 ± 0.05 V from that of the stack with no layer, for an unknown cause. So the zero of these shifts is unsure by about that much, and those from the blank were mostly more negative than the measured ones.", "threshold_shift_of_all_cells_V": {"mean": 0.107, "standard_error": 0.062, "cells": 126, "mean_from_the_stack_with_no_layer": 0.369}, "r2SCAN": {"vacuum_step_hafnia_less_silica_eV": -1.667, "slab_gap_eV": 3.745, "highest_filled_state_shares": {"Si": 0.0, "O": 0.94, "Hf": 0.03, "Ga": 0.02, "Nb": 0.0}, "lowest_empty_state_shares": {"Si": 0.01, "O": 0.33, "Hf": 0.05, "Ga": 0.01, "Nb": 0.6}, "threshold_shift_V": -0.355, "largest_force_left_eV_per_angstrom": 0.107, "dopants": {"Ga": {"effective_coordination_number": 4.04, "oxygen_bond_angstrom": 1.856, "share_of_its_oxygens_on_Si": 0.33, "share_of_its_oxygens_on_Hf": 0.56}, "Nb": {"effective_coordination_number": 4.54, "oxygen_bond_angstrom": 1.911, "share_of_its_oxygens_on_Si": 0.56, "share_of_its_oxygens_on_Hf": 0.22}}, "Si_O_Si_bridges": 43, "oxygens_on_one_Si": 10, "O_O_bonds": 0}, "structure_from_the_learned_potentials": {"cell_angstrom": [10.5, 10.5, 29.0], "elements": "Si O Si O Si O Si Si O O O Si O Si O O O Si O O O O Si O Si O O O O Si O O O O O O Si Si Si Si Si O O O O O Si O O O O O O O O O Si O O O Si Si O O O Si O Si O O Si Si O O Hf Hf O O Hf O Hf O O O O Hf Hf O Hf O Hf O O Hf O O O O O Hf O Hf O O O O Hf O O O O Hf O O Hf O O Hf Hf O O Hf O Hf Hf O Hf O O O Hf O O O Hf O O O O O O Hf Hf O Ga Ga O O O O Ga O Ga O O Ga O Nb O O O O O Nb O Ga", "tags": "0101000011111101111111011001100100101110100001111000001000010100110100101212211221211221122211122111212111112212111122111222121212212212221212221111111111111111111111", "positions_angstrom": [[3.743, 9.258, 7.443], [5.458, 2.495, 11.227], [0.996, 9.025, 6.602], [1.24, 2.471, 11.287], [5.669, 6.847, 7.609], [3.729, 0.395, 7.657], [1.188, 6.043, 6.282], [9.689, 3.949, 6.051], [6.427, 10.386, 11.354], [0.395, 9.773, 14.277], [5.995, 8.372, 13.424], [8.725, 1.324, 9.526], [1.343, 7.616, 10.546], [1.629, 4.038, 10.911], [6.398, 7.084, 9.034], [3.299, 7.472, 12.229], [3.41, 1.251, 10.515], [7.91, 9.632, 11.343], [0.404, 4.46, 9.944], [8.726, 2.569, 10.626], [7.661, 6.298, 14.134], [3.05, 1.142, 15.415], [3.985, 4.706, 6.404], [3.826, 8.4, 17.011], [3.428, 0.503, 13.916], [5.349, 4.508, 5.478], [6.988, 3.467, 7.312], [6.161, 4.74, 16.07], [2.271, 0.685, 12.826], [10.188, 5.199, 8.717], [9.614, 4.097, 7.678], [8.938, 0.096, 10.54], [8.946, 6.193, 9.001], [3.477, 3.138, 6.642], [1.681, 5.3, 11.945], [4.702, 2.614, 8.724], [5.953, 1.238, 12.139], [0.347, 8.16, 14.588], [4.196, 2.633, 10.23], [4.295, 1.884, 7.339], [7.254, 5.349, 12.806], [2.595, 9.152, 6.294], [4.532, 5.652, 7.654], [8.241, 4.316, 5.346], [0.747, 9.041, 8.212], [3.178, 3.891, 10.396], [1.805, 6.942, 11.99], [8.049, 8.299, 10.467], [0.856, 7.382, 13.265], [8.18, 1.117, 6.307], [0.695, 7.567, 5.935], [9.844, 1.242, 8.317], [0.072, 10.287, 6.114], [0.232, 5.026, 5.465], [1.45, 10.214, 10.462], [2.716, 5.594, 5.879], [6.854, 4.629, 6.16], [5.634, 1.477, 6.527], [7.288, 1.22, 8.718], [8.378, 4.158, 12.768], [9.772, 1.103, 6.665], [8.565, 2.637, 12.269], [5.046, 8.304, 7.107], [3.22, 8.6, 8.836], [7.388, 5.989, 11.308], [7.718, 6.823, 9.946], [6.85, 6.189, 6.67], [1.712, 8.862, 9.538], [0.929, 5.877, 7.893], [10.278, 2.436, 5.867], [2.006, 1.014, 11.255], [7.044, 1.832, 7.222], [9.345, 7.876, 15.103], [3.156, 3.024, 21.642], [5.646, 1.308, 18.494], [1.907, 6.516, 23.228], [6.01, 4.77, 23.652], [9.863, 6.635, 18.162], [2.979, 10.008, 19.468], [0.761, 4.767, 23.654], [1.908, 3.018, 23.228], [1.288, 7.947, 15.92], [8.405, 3.018, 21.642], [6.843, 2.878, 18.023], [10.316, 1.319, 16.07], [9.819, 8.266, 22.124], [7.157, 3.018, 23.228], [4.565, 6.333, 18.089], [2.87, 3.048, 19.526], [0.763, 8.267, 23.648], [4.57, 8.27, 22.124], [5.684, 10.02, 21.838], [4.314, 1.311, 20.04], [5.765, 4.672, 18.196], [1.761, 4.715, 19.651], [0.762, 1.269, 23.651], [8.404, 6.521, 21.641], [9.566, 1.195, 19.952], [7.169, 6.334, 17.729], [5.773, 8.08, 17.962], [3.204, 4.772, 23.6], [8.321, 6.481, 19.519], [0.433, 6.515, 21.838], [1.647, 2.966, 17.577], [4.005, 0.264, 17.837], [1.968, 6.049, 17.613], [8.119, 9.97, 19.55], [1.588, 10.054, 17.663], [0.435, 3.019, 21.838], [3.154, 10.018, 21.64], [1.812, 8.19, 19.481], [9.82, 4.766, 22.125], [9.58, 4.762, 19.9], [9.462, 4.881, 16.376], [0.246, 1.243, 18.172], [7.063, 1.24, 19.944], [8.454, 1.272, 23.6], [1.906, 10.017, 23.225], [0.296, 8.382, 18.201], [1.768, 1.274, 19.603], [6.594, 8.209, 16.071], [9.82, 1.269, 22.124], [6.012, 1.268, 23.653], [7.156, 6.519, 23.227], [8.232, 2.984, 19.571], [3.204, 8.268, 23.598], [3.02, 6.387, 19.459], [3.204, 1.27, 23.593], [7.078, 8.128, 19.583], [8.451, 4.77, 23.596], [4.57, 4.77, 22.125], [9.664, 2.946, 18.162], [8.455, 8.269, 23.6], [8.404, 10.02, 21.643], [0.189, 4.732, 17.962], [5.684, 3.019, 21.84], [3.155, 6.519, 21.641], [6.013, 8.271, 23.651], [3.426, 3.913, 15.046], [0.431, 10.018, 21.838], [4.323, 4.662, 19.947], [4.572, 1.268, 22.122], [7.158, 10.019, 23.229], [5.683, 6.521, 21.837], [7.864, 5.578, 15.95], [4.889, 4.897, 14.711], [4.332, 8.387, 19.835], [8.012, 10.353, 15.173], [8.421, 9.375, 12.854], [5.747, 4.873, 13.114], [2.879, 6.951, 16.312], [9.724, 1.909, 13.172], [3.048, 9.962, 16.425], [3.982, 6.572, 14.904], [7.282, 1.806, 12.838], [4.261, 7.929, 13.662], [4.849, 0.932, 13.302], [7.527, 8.499, 14.506], [7.069, 4.772, 19.734], [3.477, 9.463, 14.494], [6.56, 10.057, 18.094], [4.263, 3.032, 17.877], [9.539, 9.982, 18.039], [9.605, 0.606, 14.577], [9.587, 8.331, 19.985], [3.057, 2.822, 16.366]]}, "structure_after_r2SCAN": {"cell_angstrom": [10.5, 10.5, 29.0], "elements": "Si O Si O Si O Si Si O O O Si O Si O O O Si O O O O Si O Si O O O O Si O O O O O O Si Si Si Si Si O O O O O Si O O O O O O O O O Si O O O Si Si O O O Si O Si O O Si Si O O Hf Hf O O Hf O Hf O O O O Hf Hf O Hf O Hf O O Hf O O O O O Hf O Hf O O O O Hf O O O O Hf O O Hf O O Hf Hf O O Hf O Hf Hf O Hf O O O Hf O O O Hf O O O O O O Hf Hf O Ga Ga O O O O Ga O Ga O O Ga O Nb O O O O O Nb O Ga", "tags": "0101000011111101111111011001100100101110100001111000001000010100110100101212211221211221122211122111212111112212111122111222121212212212221212221111111111111111111111", "positions_angstrom": [[3.743, 9.258, 7.443], [5.485, 2.411, 11.189], [0.996, 9.025, 6.602], [1.229, 2.369, 11.2], [5.669, 6.847, 7.609], [3.729, 0.395, 7.657], [1.188, 6.043, 6.282], [9.689, 3.949, 6.051], [6.536, 10.345, 11.285], [0.52, 9.559, 14.166], [6.153, 8.171, 13.136], [8.729, 1.29, 9.501], [1.324, 7.49, 10.432], [1.626, 3.936, 10.856], [6.398, 7.084, 9.034], [3.344, 7.346, 12.005], [3.42, 1.169, 10.452], [8.007, 9.593, 11.296], [0.404, 4.404, 9.909], [8.727, 2.511, 10.598], [7.744, 6.142, 13.989], [3.173, 0.852, 15.255], [3.985, 4.706, 6.404], [3.922, 8.021, 16.776], [3.506, 0.284, 13.745], [5.349, 4.508, 5.478], [6.988, 3.467, 7.312], [6.328, 4.412, 15.772], [2.307, 0.587, 12.744], [10.188, 5.199, 8.717], [9.614, 4.097, 7.678], [9.012, 0.033, 10.454], [8.946, 6.193, 9.001], [3.477, 3.138, 6.642], [1.705, 5.178, 11.894], [4.702, 2.614, 8.724], [6.028, 1.17, 12.078], [0.411, 7.955, 14.436], [4.208, 2.558, 10.222], [4.295, 1.884, 7.339], [7.358, 5.206, 12.665], [2.595, 9.152, 6.294], [4.532, 5.652, 7.654], [8.241, 4.316, 5.346], [0.747, 9.041, 8.212], [3.184, 3.8, 10.387], [1.843, 6.807, 11.844], [8.094, 8.227, 10.492], [0.886, 7.219, 13.099], [8.18, 1.117, 6.307], [0.695, 7.567, 5.935], [9.844, 1.242, 8.317], [0.072, 10.287, 6.114], [0.232, 5.026, 5.465], [1.447, 10.108, 10.46], [2.716, 5.594, 5.879], [6.854, 4.629, 6.16], [5.634, 1.477, 6.527], [7.288, 1.22, 8.718], [8.521, 4.061, 12.718], [9.772, 1.103, 6.665], [8.633, 2.534, 12.234], [5.046, 8.304, 7.107], [3.22, 8.6, 8.836], [7.466, 5.864, 11.201], [7.727, 6.794, 9.913], [6.85, 6.189, 6.67], [1.708, 8.791, 9.513], [0.929, 5.877, 7.893], [10.278, 2.436, 5.867], [2.014, 0.928, 11.188], [7.044, 1.832, 7.222], [9.408, 7.693, 14.953], [3.46, 2.652, 21.287], [5.927, 0.944, 18.155], [2.211, 6.144, 22.873], [6.314, 4.398, 23.297], [10.146, 6.281, 17.827], [3.239, 9.639, 19.135], [1.065, 4.395, 23.3], [2.212, 2.646, 22.873], [1.363, 7.596, 15.729], [8.709, 2.645, 21.288], [7.086, 2.537, 17.688], [10.425, 1.056, 15.818], [10.123, 7.894, 21.769], [7.461, 2.646, 22.874], [4.809, 5.983, 17.813], [3.128, 2.67, 19.206], [1.067, 7.895, 23.294], [4.874, 7.898, 21.769], [5.988, 9.648, 21.484], [4.599, 0.953, 19.694], [5.995, 4.315, 17.88], [2.023, 4.344, 19.364], [1.067, 0.896, 23.296], [8.708, 6.149, 21.287], [9.839, 0.824, 19.619], [7.405, 6.038, 17.39], [5.95, 7.747, 17.756], [3.508, 4.4, 23.245], [8.598, 6.135, 19.172], [0.737, 6.143, 21.484], [1.86, 2.623, 17.297], [4.3, -0.135, 17.523], [2.238, 5.555, 17.239], [8.381, 9.611, 19.22], [1.817, 9.731, 17.369], [0.739, 2.646, 21.483], [3.458, 9.646, 21.286], [2.087, 7.797, 19.116], [10.124, 4.394, 21.77], [9.853, 4.413, 19.552], [9.629, 4.527, 16.069], [0.487, 0.894, 17.864], [7.336, 0.898, 19.608], [8.758, 0.9, 23.245], [2.21, 9.645, 22.87], [0.538, 8.046, 17.86], [2.046, 0.906, 19.292], [6.566, 7.981, 15.81], [10.124, 0.897, 21.77], [6.316, 0.896, 23.299], [7.46, 6.147, 22.872], [8.472, 2.641, 19.234], [3.509, 7.896, 23.244], [3.229, 5.979, 19.121], [3.508, 0.898, 23.238], [7.344, 7.76, 19.296], [8.755, 4.398, 23.242], [4.874, 4.398, 21.77], [9.897, 2.592, 17.852], [8.759, 7.897, 23.245], [8.708, 9.648, 21.288], [0.412, 4.362, 17.609], [5.988, 2.647, 21.485], [3.459, 6.147, 21.287], [6.317, 7.899, 23.296], [3.579, 3.597, 14.723], [0.735, 9.645, 21.484], [4.597, 4.268, 19.603], [4.876, 0.896, 21.768], [7.462, 9.647, 22.874], [5.988, 6.148, 21.482], [8.043, 5.278, 15.691], [5.017, 4.626, 14.463], [4.634, 8.073, 19.508], [8.05, 10.139, 15.079], [8.582, 9.382, 12.792], [5.855, 4.702, 12.875], [3.006, 6.624, 15.993], [9.794, 1.727, 13.044], [3.274, 9.622, 16.153], [4.119, 6.305, 14.586], [7.318, 1.768, 12.83], [4.427, 7.687, 13.379], [4.925, 0.772, 13.193], [7.592, 8.324, 14.354], [7.34, 4.438, 19.38], [3.61, 9.211, 14.23], [6.825, 9.688, 17.822], [4.495, 2.674, 17.536], [9.774, 9.628, 17.699], [9.642, 0.342, 14.368], [9.859, 7.973, 19.642], [3.255, 2.543, 16.084]]}, "run_times": ["melt and quench of 2 cells with the learned potential PET-MAD, 64 runs (166 atoms): 2,062 to 4,913 s each on 4 vCPUs (AMD EPYC, Intel Xeon).", "r²SCAN relaxation, 128 runs (166 atoms): 105 to 1,262 s each on 16 vCPUs (AMD EPYC, Intel Xeon).", "HSE06 single point, 4 runs (166 atoms): 441 to 734 s each on 16 vCPUs (AMD EPYC)."]}